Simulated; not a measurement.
{"formula": "AcPtI", "space_group": "P-3m1", "property": "refractive index and optical absorption", "method": {"name": "r²SCAN+rVV10 by independent particles, moved to HSE06's gap, without excitons, local fields, phonons or spin–orbit coupling", "program": "dft", "known_error": "In our tests on 54 crystals with direct gaps over 1.2 eV, it missed the refractive index measured below the gap by 3% on average, while Abbe numbers were about a quarter too high, and absorption near the edge was often only half the measured."}, "notes": ["Local fields would lower the index and the absorption most for light polarised perpendicular to its layers. In our tests on four layered semiconductors, that index less the one within the layers was 0.2 to 0.6 too high, so a large birefringence may be half the real one, and a small one many times too small or of the wrong sign.", "The onsets share the error of HSE06's gap. In our tests on nine compounds of Pd, Pt or Ir without moments, none an oxide, fluoride or chloride, HSE06 missed the measured gap by 0.3 eV on average, either way.", "Coordinates of k are in the reciprocal axes of the conventional cell."], "caution": "Some of these results are doubtful; see the notes after them.", "values": {"refractive_index_at_long_wavelengths": 3.58, "electronic_permittivity": 12.8, "refractive_index_at_589_nm": 3.63, "refractive_index_at_589_nm_by_polarisation": {"across c": 4.06, "along c": 2.68}, "birefringence_at_long_wavelengths": 1.177, "birefringence_at_589_nm": 1.383, "abbe_number": null, "onset_of_direct_absorption_at_1_per_μm_eV": 1.17, "onset_above_band_gap_eV": 0.22, "onset_of_direct_absorption_at_10_per_μm_eV": 1.21, "direct_absorption_at_589_nm_per_μm": 35, "efficiency_of_an_ideal_solar_cell_0.5_μm_thick_by_direct_absorption_percent": 25.0}, "structure": {"cell": {"a": 4.527, "c": 11.768}, "sites": [["Pt", "2d", "1/3", "2/3", 0.0304], ["Ac", "2c", 0, 0, 0.1689], ["I", "2d", "1/3", "2/3", 0.6417]], "relaxed_in": "r²SCAN+rVV10", "starting_structure": "a calculated one from the Alexandria database"}, "ground_state": {"method": "r²SCAN+rVV10", "program": "dft", "energy_above_hull_meV_per_atom": 11, "magnetic_order": "none"}, "notes_on_the_results": {"notes": ["Every transition is moved up by 0.09 eV, which makes the least direct gap 1.17 eV, as in HSE06. The band gap in HSE06 is 0.95 eV, and without phonons nothing is absorbed between the two.", "The transition across r²SCAN+rVV10's least direct gap, at a point near k = (0, 0.32, 0.35), is allowed: its Kane energy 2|p|²/m is 1.27 eV, as a mean over polarisations (1.9 across c and 0.10 along c).", "The polarisations' onsets lie close together: their spread, from where one reaches 1 per μm to where all do, is 0.06 eV.", "Up to 8 eV, the mean ε₂, smoothed by 0.1 eV, has 5 peaks, of which the lowest in energy and the most prominent are 17 at 1.3 eV, 13 at 1.7 eV, 12 at 2.3 eV and 8.7 at 3.6 eV.", "Light of 589 nm lies above the direct gap, so the index there is the real part of a complex one, which we haven't tested and which can change fast with the wavelength. The mean index rises by 0.2527 from 656 to 486 nm, for an Abbe number of 10.2, which doesn't count, since the crystal absorbs at or near those wavelengths.", "Sunlight (AM1.5G) offers 51.2 mA/cm² above the band gap of 0.95 eV, of which a film 500 nm thick on a mirror, with no reflection at its front, absorbs 41.5 by direct transitions. With only the radiative loss of a perfect absorber with that gap, a film's efficiency would be 25.0%.", "The remaining notes are on the crystal's structure and ground state.", "The crystal's relaxation began in space group C2/m with 6 atoms in the primitive cell, and ended within 0.03 Å of the higher symmetry of space group P-3m1.", "In our tests on compounds of Rh, Ir, Pd, Pt or Au with oxygen or a halogen, so narrow a gap in r²SCAN+rVV10 was typically 45 to 65% narrower than HSE06's, which may itself be too wide."]}, "run_times": {"this_property": ["HSE06 single point with band energies (6 atoms, 72 k-points, bands at 10 k-points): 34 s on 16 vCPUs (AMD EPYC).", "r²SCAN+rVV10 single point with independent-particle optics, 2 runs (6 atoms, 72 k-points): 31 s (1 k-point for the optics, 45 empty bands) and 10 min (71 empty bands, k·p interpolation between the k-points) on 4 vCPUs (AMD EPYC).", "Together these used 52 vCPU-minutes."]}}